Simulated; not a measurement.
{"formula": "SmPO4", "space_group": "P2_1/c", "property": "electric field gradients and quadrupole couplings", "method": {"name": "r²SCAN", "program": "our DFT code", "known_error": "In our tests on 74 crystals, 83 quadrupole couplings of various elements lay typically 10% from the measured ones, and within 25% four times in five, though small ones can be far off."}, "notes": ["The gradients are for atoms at rest. Vzz is the tensor's principal value of largest size. A coupling is the size of eQVzz/h, for the isotope's tabulated quadrupole moment Q (Stone, IAEA, INDC(NDS)-0833, 2021). A site's number counts its element's sites in the structure's order.", "Any hyperfine field from the 4f moments of Sm is left out.", "The remaining notes are on the crystal's structure and ground state.", "Sm is calculated as trivalent, with its 4f electrons held in the core, so their moment and levels are left out. Its PAW file is pslibrary's, regenerated with an added f projector that was set by agreement with VASP.", "Sm's empty 4f level may really lie below the conduction band, and narrow the gap.", "The gap in r²SCAN is usually too narrow, unless a real 4f level lies inside it."], "structure": {"cell": {"a": 6.35, "b": 6.899, "c": 8.049, "beta": 126.07}, "sites": [["Sm", "4e", 0.1846, 0.1559, 0.2824], ["P", "4e", 0.3104, 0.6615, 0.1975], ["O", "4e", 0.1183, 0.6656, 0.6174], ["O", "4e", 0.1878, 0.5034, 0.2501], ["O", "4e", 0.3396, 0.6025, 0.0277], ["O", "4e", 0.4097, 0.2109, 0.1223]], "relaxed_in": "r²SCAN", "starting_structure": "a measured one from the Crystallography Open Database"}, "values": {"sites": {"Sm": {"Vzz_1e21_V_per_m2": null}, "P": {"Vzz_1e21_V_per_m2": -1.05, "asymmetry": 0.39}, "O1": {"Vzz_1e21_V_per_m2": 7.58, "asymmetry": 0.2, "Vzz_axis": "towards a neighbouring P", "isotope": "17O", "quadrupole_coupling_size_MHz": 4.69, "highest_NQR_line_MHz": 1.4}, "O2": {"Vzz_1e21_V_per_m2": 8.3, "asymmetry": 0.3, "Vzz_axis": "towards a neighbouring P", "isotope": "17O", "quadrupole_coupling_size_MHz": 5.14, "highest_NQR_line_MHz": 1.52}, "O3": {"Vzz_1e21_V_per_m2": 7.7, "asymmetry": 0.23, "Vzz_axis": "towards a neighbouring P", "isotope": "17O", "quadrupole_coupling_size_MHz": 4.77, "highest_NQR_line_MHz": 1.42}, "O4": {"Vzz_1e21_V_per_m2": 8.24, "asymmetry": 0.3, "Vzz_axis": "towards a neighbouring P", "isotope": "17O", "quadrupole_coupling_size_MHz": 5.1, "highest_NQR_line_MHz": 1.5}}}, "ground_state": {"method": "r²SCAN", "program": "our DFT code", "energy_above_hull_meV_per_atom": 0, "magnetic_order_without_4f_moments": "none"}, "notes_on_the_results": {"notes": ["In 10²¹ V/m², Vzz comes out as +11.1 (asymmetry 0.66) at Sm. That isn't given as a value, since the 4f electrons are frozen as a round shell, which leaves out their own gradient.", "By Löwdin's projections, O2's p orbital along the axis of Vzz holds 1.55 electrons, and the two across it 1.76 each on average; O3's p orbital along the axis of Vzz holds 1.56 electrons, and the two across it 1.76 each on average; O4's p orbital along the axis of Vzz holds 1.55 electrons, and the two across it 1.76 each on average. These counts move charge from anions to cations, so they compare only between sites with like neighbours, and to about 0.03 electron. In our tests such counts followed large changes of a gradient, but not always those of about 10%."]}, "run_times": {"this_property": ["Our DFT code, r²SCAN single point with electric field gradients (24 atoms, 144 k-points): 9 s on 16 vCPUs (AMD EPYC).", "Our DFT code, r²SCAN single point (24 atoms, 144 k-points): 21 s on 16 vCPUs (AMD EPYC).", "Together these used 8.0 vCPU-minutes."]}}